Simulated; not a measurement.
{"formula": "NiAl3", "space_group": "Pnma", "property": "Bader charges", "method": {"name": "r²SCAN, with Bader's analysis of the density", "program": "our DFT code", "known_error": "In our tests on over 100 crystals, our DFT code's and VASP's mean charges of an element differed by 0.01 e in the median, and by about 0.3 e at most, in perchlorates, where our DFT code's match a calculation with all the electrons."}, "notes": ["Sites are numbered by element in the order of the structure's list, and are given only where an element's atoms differ by 0.05 e or more.", "A Bader charge is not an oxidation state: in a salt it's usually smaller, and in an alloy it also counts how the atoms share the space.", "Our own script averages the atoms' charges, and gives any maximum of the density on a bond between two like atoms of a non-metal or metalloid to those atoms.", "Electrons between the atoms, as in an electride, count as an atom's unless the density has a maximum there."], "values": {"mean_charges_e": {"Ni": -4.3, "Al": 1.43}, "charges_of_unlike_sites_e": {"Al1": 1.31, "Al2": 1.49}, "mean_basin_volumes_Å3": {"Ni": 29.8, "Al": 9.2}}, "structure": {"cell": {"a": 6.587, "b": 7.306, "c": 4.761}, "sites": [["Ni", "4c", 0.1297, 0.25, 0.0559], ["Al", "4c", 0.4902, 0.25, 0.9159], ["Al", "8d", 0.1707, 0.5568, 0.8657]], "relaxed_in": "r²SCAN", "starting_structure": "a calculated one from the Materials Project"}, "ground_state": {"method": "r²SCAN", "program": "our DFT code", "energy_above_hull_meV_per_atom": 0, "magnetic_order": "none"}, "run_times": {"this_property": ["Our DFT code, r²SCAN single point with Bader charges (16 atoms, 400 k-points): 29 s on 16 vCPUs (AMD EPYC)."]}}